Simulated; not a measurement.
{"property": "binding of a point defect to a dislocation", "host": "SiC", "host_structure": "4H", "dislocation": "threading edge (a-type) dislocation", "burgers_vector": "1/3⟨11-20⟩, 3.08 Å long", "line": "[0001]", "glide_plane": "{1-100}", "form": "a bonding from a further search", "defect": "interstitial Ni", "series": ["Interstitials at the threading edge (a-type) dislocation in 4H-SiC, by defect", "Interstitial Ni at the dislocations of 4H-SiC, by dislocation"], "definition": "The defect's energy in the perfect crystal less that at its best place found at the core, each over the same cell without it, so that a positive value means attraction. The defect is defined by the atoms added and removed, and may take any shape. The main value has the Fermi level at the middle of each method's own gap, and on each side the charge that HSE06 makes stable there, among those found. The cores' own bands keep their filling.", "cell": "A periodic cell of 480 atoms, 10.1 Å long along the line, has two straight dislocations of opposite sign. Each lies 14 Å from the nearest other, and the cell was strained to cancel its mean stress, except along the line. One dislocation takes the defect.", "method": "Plane-wave PAW DFT in our DFT code, at 0 K, with no vibrations or spin–orbit coupling. Every run has a cutoff of 330 eV (the middle of its fade, and below the program's default for many elements) and Gaussian smearing of 0.01 eV. r²SCAN relaxed the structures, at its own lattice. The values in HSE06 and a dielectric-dependent r²SCAN hybrid (15.1% exact exchange, which is 1/ε∞ in r²SCAN) are single points on those. Each supercell's energy follows our DFT code's search for lower electronic states, magnetic ones included. The reference is a perfect supercell of 480 atoms with the same length along the line. Forces are under 0.02 eV/Å, at the k-point (¼, ¼, ¼). Charged cells have Kumagai and Oba's correction, with r²SCAN's static permittivity (a mean of 10.0), and the two cells are aligned by the potential at the atoms farthest from the cores. A charge counts only where our own test finds its carriers bound to the defect, and not spread through the cell or along a core. A carrier that only a hybrid's own relaxation would trap is missed.", "search": "At the core the learned potential PET-OMat made 96 relaxations, from unlike hollows and other places and from random leaps. At each charge of the main search another learned potential relaxed 76 starts. In 232 more in all, the interstitial had changed places with a near atom. DFT relaxed 20 structures: the lowest of those, and at other charges its own lowest. The perfect crystal was searched likewise, with 9 in DFT.", "known_errors": "This kind of calculation missed its small check against measurements. In Si, r²SCAN binds neutral O 44% and neutral B 90% more strongly than measured, and neutral Au 53% more weakly, though measurements average over sites. A weaker check of sites, mostly against images of nitride alloys, passed with 9 of 10: in eight cases in GaN, AlN and diamond (four from one experiment) r²SCAN puts the solute on the observed side of the core, as its size alone would, and in GaN it picks the dislocation that gathers more Al, but not the one that gathers more Mg. Binding energies in other hosts, and the charge levels, are unchecked. In 15 repeats, a cell with 1.8 times the atoms changed r²SCAN's binding by 0.025 eV (3%) on average, and by up to 0.08 eV (20%) for a charged dopant in GaAs. In 5, a longer line changed it by 0.016 eV (1%) on average. In 29 random cases, two searches from different seeds, one twice as wide and neither with exchanges of atoms, gave main values within 0.05 eV in 25. For a vacancy and an interstitial in SiC they differed by 0.6 and 0.7 eV (19 and 66%). In 6 cases the energy at some charge differed by over 0.1 eV, so the other charges and the levels are less sure. On 67 bindings in 14 semiconductors, r²SCAN in VASP differed by 0.024 eV (2%) on average, and at most by 0.18 eV (43%), for Cu in InP. That leaves out five in which VASP ended in another spin state, and those in which it gave no value. In 58 tests of r²SCAN, PBEsol and RPBE on small cells, these settings gave forces within 0.5% of those at 600 eV with the default cores.", "doubts": ["Some of these results are doubtful; see the notes after them."], "charge": {"at_the_core": 0, "in_the_perfect_crystal": 0}, "binding_energy_eV": {"r²SCAN": 6.63, "HSE06": 6.37, "dielectric-dependent r²SCAN hybrid": 6.57}, "agreement": "All find attraction. They span 0.26 eV, or 4% of their mean size.", "by_charge": {"+2": {"r²SCAN at the core": "5 Si + 2 C at 2.26–2.81 Å, 0.0 μB, but not stable while the clean core is neutral, so the core itself may hold these carriers", "r²SCAN in the perfect crystal": "6 C + 6 Si at 2.09–2.55 Å, 2.0 μB, and metastable, as freeing carriers to a band gains 0.12 eV"}, "+1": {"r²SCAN at the core": "2 C + 3 Si at 1.96–2.39 Å, 1.0 μB, but not stable while the clean core is neutral, so the core itself may hold these carriers", "r²SCAN in the perfect crystal": "4 C + 5 Si at 1.90–2.36 Å, 1.0 μB"}, "0": {"r²SCAN at the core": "2 C + 4 Si at 2.04–2.47 Å, 0.0 μB", "r²SCAN in the perfect crystal": "4 C + 6 Si at 1.98–2.27 Å, 0.0 μB", "binding_eV": {"r²SCAN": 6.63, "HSE06": 6.37}}, "−1": {"r²SCAN at the core": "2 C + 4 Si at 2.09–2.38 Å, 1.0 μB", "r²SCAN in the perfect crystal": "not calculated"}, "−2": {"r²SCAN at the core": "2 C + 4 Si at 2.12–2.34 Å, 0.0 μB, but not stable while the clean core is neutral, so the core itself may hold these carriers", "r²SCAN in the perfect crystal": "leaves electrons in a band"}}, "charge_levels": {"about": "Transitions between the charges that count, in eV above the perfect crystal's valence edge, so with no shallow, hydrogen-like ones. HSE06 has only the charges that r²SCAN makes stable in or near its gap, at the core or in the crystal. The core's are given only within the window in which the clean core stays neutral, as judged by the clean array's bands and by opening or forming a bond to trap two carriers, with like trials of one. Here it's narrowed by a deeper trap, which separate runs found by relaxing a guest's charged form without the guest.", "r²SCAN": {"crystal's_gap": 2.61, "in_the_perfect_crystal": {"+1/0": 0.23}, "window": [0.69, 1.22], "at_the_core": "none found", "binding_eV_with_the_Fermi_level_at_the_window's_ends": [6.63, 6.63]}, "HSE06": {"crystal's_gap": 3.14, "in_the_perfect_crystal": {"+2/+1": 0.4, "+1/0": 0.7}, "window": [0.97, 1.71], "at_the_core": {"0/−1": 1.62}, "binding_eV_with_the_Fermi_level_at_the_window's_ends": [6.37, 6.46]}}, "by_place": {"about": "r²SCAN's binding at each unlike place that it relaxed, with the charge 0 there and in the perfect crystal.", "columns": ["x from the core's middle (Å)", "y", "the clean site's volume (% over the crystal's)", "nearest atoms", "binding (eV)"], "rows": [[0.4, -0.2, 21.1, "2 C + 4 Si at 2.04–2.47 Å", 6.63], [-0.4, 0.1, 26.7, "3 C + 3 Si at 2.05–2.32 Å", 5.67], [-0.4, 0.3, 26.7, "3 C + 3 Si at 2.03–2.24 Å", 5.51], [0.2, 0.9, 12.8, "2 C + 4 Si at 2.03–2.42 Å", 5.3], [0.0, 0.2, 18.5, "3 C + 1 Si at 1.87–2.33 Å", 4.99], [1.1, -0.9, 16.5, "3 C + 1 Si at 1.96–2.31 Å", 4.82], [0.1, 1.4, 6.6, "4 C + 1 Si at 1.96–2.39 Å", 4.72]]}, "structures_in_r²SCAN": {"about": "Of the main states. Atoms are given in Å from the guest, with z along the line, and at the core y normal to {1-100}. The crystal's nearest neighbours are 1.89 Å apart. An interstitial's clean site is the six nearest atoms of the clean cell. A Löwdin charge depends on its basis, and suits only a comparison of the two places.", "clean_core": {"period_ang": 10.08, "in_10.08_ang_of_line": {"rings_of_3_4_5_or_7_atoms": {"4": 1, "5": 2, "7": 2}, "atoms_without_their_four_usual_neighbours": {"C bonded to 1 C and 3 Si": 2, "C bonded to 3 Si": 3, "Si bonded to 3 C": 3, "Si bonded to 3 C and 1 Si": 2}}, "shortest_and_longest_bonds_ang": {"Si–C": [1.74, 2.07], "Si–Si": [2.21, 2.21], "C–C": [1.63, 1.63]}, "least_and_greatest_bond_angle_deg": [81, 135]}, "at_the_core": {"ang_from_the_core's_middle": 0.4, "side": "level with its middle", "clean_site's_Voronoi_volume_percent_over_the_crystal's": 21.1, "electron's_potential_energy_at_the_clean_site_over_the_far_atoms'_eV": 0.05, "nearest_atoms": "2 C + 4 Si at 2.04–2.47 Å", "host_atoms_that_moved_over_0.3_bonds": 1, "Lowdin_charge_e": 0.69, "moment_added_to_the_cell_muB": 0.0, "atoms": ["Ni 0.00 0.00 0.00", "C -0.01 2.04 0.00", "Si 0.58 -0.79 -1.97", "C -0.85 0.34 -2.02", "Si -2.31 0.31 0.49", "Si 2.31 0.24 0.54", "Si 0.10 -2.42 0.50", "Si -0.15 2.10 -1.85", "C -2.28 0.16 2.40", "Si 1.43 2.95 0.58", "Si -1.46 2.98 0.57", "C 0.09 -2.36 2.43"]}, "in_the_perfect_crystal": {"nearest_atoms": "4 C + 6 Si at 1.98–2.27 Å", "host_atoms_that_moved_over_0.3_bonds": 0, "Lowdin_charge_e": 0.68, "moment_added_to_the_cell_muB": 0.0, "relaxation_volume_from_the_cell's_pressure_ang3": 8.6, "atoms": ["Ni 0.00 0.00 0.00", "C 1.62 -0.94 0.63", "C 0.00 1.87 0.63", "C -1.62 -0.94 0.63", "C 0.00 0.00 -2.00", "Si 1.60 0.92 1.28", "Si -1.60 0.92 1.28", "Si 0.00 -1.85 1.28", "Si 1.59 -0.92 -1.33", "Si -1.59 -0.92 -1.33", "Si 0.00 1.84 -1.33"]}}, "notes_on_the_results": {"doubts": ["With the guest taken out again, the dislocation relaxed up to 1.12 eV below the clean cell in r²SCAN. In every method such a fall is taken off the binding of each state whose core has changed in that way, which for the main one is 0.20 eV in r²SCAN, 0.37 eV in HSE06 and 0.17 eV in the dielectric-dependent r²SCAN hybrid. A state that is only about halfway there is unsure by the whole fall, and a level includes any difference between its two charges' falls.", "In r²SCAN the clean cell would itself take up charge at that Fermi level, so the neutral line isn't the true reference there.", "The cell's two cores are bonded differently, and the defect's has more dangling bonds than the other, so a better rebuilt core would probably bind less."]}, "run_times": ["r²SCAN relaxation of the host alone in the dipole's cell, with a search for lower electronic states, in our DFT code (480 atoms): 604 s on 16 vCPUs (AMD EPYC).", "a search of a defect's sites and shapes, with the learned potential PET-OMat, 2 runs (480 atoms): 292 to 420 s each on 16 vCPUs (AMD EPYC).", "r²SCAN relaxation of the defect in the dipole's cell, with a search for lower electronic states, in our DFT code, 20 runs (481 atoms): 21 to 60 s each on one H100.", "relaxations with a learned potential, and not DFT, 17 runs (481 atoms): 9 to 31 s each on one shared H100.", "r²SCAN relaxation of the host after the guest has left, in the dipole's cell, with a search for lower electronic states, in our DFT code, 5 runs (480 atoms): 20 to 60 s each on one H100.", "HSE06 single point of the defect in the dipole's cell, with a search for lower electronic states, in our DFT code, 4 runs (481 atoms): 30 to 52 s each on one H100.", "HSE06 single point of the host alone in the dipole's cell, with a search for lower electronic states, in our DFT code (480 atoms): 24 s on one H200.", "HSE06 single point of the host after the guest has left, in the dipole's cell, with a search for lower electronic states, in our DFT code, 2 runs (480 atoms): 23 to 25 s each on one H100.", "r²SCAN relaxation of carriers that the clean core traps, in the dipole's cell, with a search for lower electronic states, in our DFT code, 13 runs (480 atoms): 650 to 3,974 s each on 16 vCPUs (AMD EPYC, Intel Xeon).", "HSE06 single point of carriers that the clean core traps, in the dipole's cell, with a search for lower electronic states, in our DFT code, 2 runs (480 atoms): 26 to 27 s each on one H200.", "HSE06 single point of carriers that the clean core traps, in the dipole's cell, with a search for lower electronic states, in our DFT code, 4 runs (480 atoms): 965 to 1,802 s each on 16 vCPUs (AMD EPYC, AMD EPYC 9755, Intel Xeon).", "r²SCAN relaxation of the host after the guest has left, in the dipole's cell, with a search for lower electronic states, in our DFT code (480 atoms): 831 s on 16 vCPUs (Intel Xeon).", "dielectric-dependent r²SCAN hybrid single point of the defect in the dipole's cell, with a search for lower electronic states, in our DFT code (481 atoms): 65 s on one H100.", "dielectric-dependent r²SCAN hybrid single point of the host alone in the dipole's cell, with a search for lower electronic states, in our DFT code (480 atoms): 31 s on one H200.", "dielectric-dependent r²SCAN hybrid single point of the host after the guest has left, in the dipole's cell, with a search for lower electronic states, in our DFT code (480 atoms): 30 s on one H100.", "r²SCAN relaxation of the host alone in the perfect supercell, with a search for lower electronic states, in our DFT code (480 atoms): 204 s on 16 vCPUs (AMD EPYC).", "r²SCAN relaxation of the defect in the perfect supercell, with a search for lower electronic states, in our DFT code, 9 runs (481 atoms): 18 to 38 s each on one H100.", "HSE06 single point of the defect in the perfect supercell, with a search for lower electronic states, in our DFT code, 3 runs (481 atoms): 28 to 42 s each on one H100.", "HSE06 single point of the host alone in the perfect supercell, with a search for lower electronic states, in our DFT code (480 atoms): 27 s on one H100.", "dielectric-dependent r²SCAN hybrid single point of the defect in the perfect supercell, with a search for lower electronic states, in our DFT code (481 atoms): 36 s on one H100.", "dielectric-dependent r²SCAN hybrid single point of the host alone in the perfect supercell, with a search for lower electronic states, in our DFT code (480 atoms): 33 s on one H100."]}